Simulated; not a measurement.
{"formula": "Ta2NiPt", "space_group": "P4mm", "property": "Bader charges", "method": {"name": "r²SCAN, with Bader's analysis of the density", "program": "our DFT code", "known_error": "In our tests on over 100 crystals, our DFT code's and VASP's mean charges of an element differed by 0.01 e in the median, and by about 0.3 e at most, in perchlorates, where our DFT code's match a calculation with all the electrons."}, "notes": ["Sites are numbered by element in the order of the structure's list, and are given only where an element's atoms differ by 0.05 e or more.", "A Bader charge is not an oxidation state: in a salt it's usually smaller, and in an alloy it also counts how the atoms share the space.", "Our own script averages the atoms' charges, and gives any maximum of the density on a bond between two like atoms of a non-metal or metalloid to those atoms.", "Electrons between the atoms, as in an electride, count as an atom's unless the density has a maximum there.", "The values leave out spin–orbit coupling."], "values": {"mean_charges_e": {"Ta": 0.89, "Ni": -0.52, "Pt": -1.25}, "charges_of_unlike_sites_e": {"Ta1": 0.94, "Ta2": 0.83}, "mean_basin_volumes_Å3": {"Ta": 14.9, "Ni": 12.9, "Pt": 19.3}}, "structure": {"cell": {"a": 3.233, "c": 5.932}, "sites": [["Ta", "1a", 0, 0, 0], ["Ta", "1b", 0.5, 0.5, 0.3032], ["Ni", "1a", 0, 0, 0.5078], ["Pt", "1b", 0.5, 0.5, 0.7609]], "relaxed_in": "r²SCAN", "starting_structure": "a calculated one from the Alexandria database"}, "ground_state": {"method": "r²SCAN", "program": "our DFT code", "energy_above_hull_meV_per_atom": 24, "magnetic_order": "none"}, "run_times": {"this_property": ["Our DFT code, r²SCAN single point with Bader charges (4 atoms, 3,388 k-points): 41 s on 4 vCPUs (AMD EPYC)."]}}